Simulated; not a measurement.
{"formula": "K4Ru2OCl10", "space_group": "I4/mmm", "property": "point defect", "of": {"defect": "interstitial H"}, "method": {"name": "HSE06 supercell at one k-point, with the atoms held where r²SCAN+rVV10 left them after a search in PBEsol, and corrected for its size", "program": "VASP 6.6.1, with our DFT code for the band gap and the permittivities, and pydefect 0.10.1 for the correction", "known_error": "Hydrogen's levels were 0.09 eV from measured ones on average in eight semiconductors."}, "notes": ["Charges from +1 to −1 were calculated, in a supercell of 51 atoms whose images lie 9.8 Å apart. There, at one mean-value k-point, away from Γ, VASP relaxed 15 defect structures with PBEsol, and then, with r²SCAN+rVV10, the best at each charge that the defect held. A relaxation stops, often at its first step in the second functional, once it is predicted to gain under 4 meV more in the first or 8 meV in the second, and that gain is counted. One that runs out of steps may have up to 50 meV left. The size correction (after Kumagai and Oba) uses a static permittivity of 6.5 to 8.0 by axis.", "Only its likeliest places were calculated, so a lower one may have been missed."], "caution": "Some of these results are doubtful; see the notes after them.", "values": {"stable_charges": null, "transition_levels": null}, "structure": {"cell": {"a": 7.055, "c": 16.827}, "sites": [["K", "4c", 0, 0.5, 0], ["K", "4d", 0, 0.5, 0.25], ["Ru", "4e", 0, 0, 0.1059], ["O", "2a", 0, 0, 0], ["Cl", "4e", 0, 0, 0.2436], ["Cl", "16m", 0.2381, 0.2381, 0.114]], "relaxed_in": "r²SCAN+rVV10", "starting_structure": "a calculated one from the Materials Project"}, "ground_state": {"method": "r²SCAN+rVV10", "program": "our DFT code", "energy_above_hull_meV_per_atom": 0, "magnetic_order": "none"}, "notes_on_the_results": {"notes": ["VASP then ran HSE06 on four of the defect's structures and on the perfect cell, with the atoms held. Those are the states that were stable in r²SCAN or might become so, and the hybrid hasn't tested any other charge. The valence-band top is the perfect cell's highest level, moved by r²SCAN's step from its k-point to the true top, and the gap of 1.6 eV is HSE06's by our DFT code.", "Its levels in HSE06 aren't settled, since not every run finished soundly.", "Counting from the valence-band top, the study from r²SCAN+rVV10's energies, in the same gap, has (+1/0) not settled.", "These further numbers aren't settled. By HSE06's own states, at +1, 0 and −1, the charge is +1 throughout the gap.", "The remaining notes are on the crystal's structure and ground state.", "At its size, the gap in r²SCAN+rVV10 is typically 20 to 40% too narrow, by our tests, and can be under half the real one."]}, "run_times": {"this_property": ["Our DFT code, r²SCAN single point, 2 runs (17 atoms): 10 s (32 k-points) and 21 s (147 k-points) on 4 vCPUs (AMD EPYC).", "Our DFT code, r²SCAN single point with band energies (17 atoms, 75 k-points, bands at 36 k-points): 9 s on 16 vCPUs (AMD EPYC).", "Our DFT code, r²SCAN single point with band energies (17 atoms, 75 k-points, bands at 14 k-points): 19 s on 4 vCPUs (AMD EPYC).", "Our DFT code, HSE06 single point with band energies (17 atoms, 32 k-points, bands at 1 k-point): 99 s on 16 vCPUs (AMD EPYC).", "Our DFT code, r²SCAN single point with band energies (17 atoms, 75 k-points, bands at 4 k-points): 17 s on 4 vCPUs (Intel Xeon).", "Our DFT code, r²SCAN DFPT Γ-point phonons, permittivity and Born charges with their ground state (17 atoms, 147 k-points, further k-points of its own for the field's response): 84 s on 16 vCPUs (AMD EPYC).", "pydefect, finite-size charge corrections, 20 runs: 2 to 4 s each on 4 vCPUs, summing to 51 s.", "Its runs, timed or not, include those on the perfect crystal, and the semilocal search for the defect's structures."]}}